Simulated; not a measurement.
{"formula": "BiPO4", "space_group": "P2_1/c", "property": "point defect", "of": {"defect": "N on O's site", "site": ["O", "4e", 0.3542, 0.6014, 0.0376]}, "method": {"name": "HSE06 supercell at one k-point, with the atoms held where r²SCAN left them after a search in PBEsol, and corrected for its size", "program": "VASP 6.6.1, with our DFT code for the band gap and the permittivities, and pydefect 0.10.1 for the correction"}, "notes": ["Only the nearest neighbours are listed, so longer bonds may be left out.", "The remaining notes are on the crystal's structure and ground state.", "With spin–orbit coupling a gap in r²SCAN is usually too narrow, so it needn't be nearer the real one than the gap without."], "caution": "Some of these results are doubtful; see the notes after them.", "structure": {"cell": {"a": 6.486, "b": 6.966, "c": 8.172, "beta": 126.43}, "sites": [["Bi", "4e", 0.1979, 0.1429, 0.2858], ["P", "4e", 0.315, 0.6623, 0.2018], ["O", "4e", 0.1418, 0.6577, 0.6233], ["O", "4e", 0.1814, 0.5067, 0.2393], ["O", "4e", 0.3542, 0.6014, 0.0376], ["O", "4e", 0.4072, 0.2042, 0.1155]], "relaxed_in": "r²SCAN", "starting_structure": "a calculated one from the Materials Project"}, "values": {"host_band_gap_eV": 5.33, "stable_charges": [3, 2, 1, -1], "further_charges_may_be_stable": true, "transition_levels": [{"charges": "+3/+2", "above_valence_band_eV": 0.81, "below_conduction_band_eV": 4.52}, {"charges": "+2/+1", "above_valence_band_eV": 1.29, "below_conduction_band_eV": 4.04}, {"charges": "+1/-1", "above_valence_band_eV": 1.69, "below_conduction_band_eV": 3.64}]}, "ground_state": {"method": "r²SCAN", "program": "our DFT code", "energy_above_hull_meV_per_atom": 0, "magnetic_order": "none"}, "notes_on_the_results": {"notes": ["Charges from +3 to −1 were calculated, in a supercell of 72 atoms whose images lie 9.5 Å apart. There, at one mean-value k-point, away from Γ, VASP relaxed 17 defect structures with PBEsol, and then, with r²SCAN, the best at each charge that the defect held. A relaxation stops, often at its first step in the second functional, once it is predicted to gain under 4 meV more in the first or 8 meV in the second, and that gain is counted. One that runs out of steps may have up to 50 meV left. The size correction (after Kumagai and Oba) uses a static permittivity of 21 to 72 by axis. Of three sites it is on the one that is lowest at a charge of −1, by 0.21 and 0.22 eV in PBEsol. Its other charges were started only there, and on another site its levels may differ. Of the four sites that O has, only three were calculated.", "VASP then ran HSE06 on five of the defect's structures and on the perfect cell, with the atoms held. Those are the states that were stable in r²SCAN or might become so, and the hybrid hasn't tested any other charge. The valence-band top is the perfect cell's highest level, moved by r²SCAN's step from its k-point to the true top, and the gap of 5.3 eV is HSE06's by our DFT code. These values leave out spin–orbit coupling, which narrows the ground state's gap by 0.70 eV.", "As the Fermi level rises through the gap, the defect's charge goes from +3 to +2, then +1, then −1. (+3/+2) lies 0.81 eV above the valence-band top and 4.52 eV below the conduction-band bottom. (+2/+1) lies 1.29 eV above the valence-band top and 4.04 eV below the conduction-band bottom. (+1/−1) lies 1.69 eV above the valence-band top and 3.64 eV below the conduction-band bottom. It takes more than one electron at once, but there the charge 0 lies 0.08 eV higher, so near that a negative U isn't shown.", "Counting from the valence-band top, the study from r²SCAN's energies, in the same gap, has (+3/+2) at 0.82 eV; (+2/+1) at 1.31 eV; (+1/0) at 1.52 eV; (0/−1) at 1.72 eV.", "At a charge of −1, it has 1 P at 1.60 Å and 2 Bi at 2.21 Å, where O had 1 P at 1.57 Å and 2 Bi at 2.38 Å. At a charge of +1, it has 1 O at 1.50 Å and 1 P at 1.71 Å, where O had 1 P at 1.57 Å, and lies 0.7 Å off the site. At a charge of +2, with one unpaired electron and 60% of the atoms' spin on one N, it has 1 O at 1.39 Å and 1 P at 1.75 Å, where O had 1 P at 1.57 Å, and lies 0.9 Å off the site, and one O atom has moved 0.8 Å towards the defect's site. At a charge of +3, it has 1 O at 1.29 Å, where O had 1 P at 1.57 Å (of which 1 P is now 1.77 Å away), and lies 1.0 Å off the site, and one O atom has moved 0.9 Å towards the defect's site.", "At a charge of +3, HSE06 leaves a force of 0.8 eV/Å, net of any in the perfect cell, on an atom, so that state might gain up to some tenths of an eV by relaxing.", "In the study in r²SCAN, the last hole at a charge of +3 is bound hardly more deeply, if at all, than one that traps itself in the perfect crystal, which gains 0.67 eV with its self-interaction avoided. So it may belong or pass to the host, and that charge may not be stable. In such a compound of Bi, HSE06's gap may be too wide as well as too narrow, and the levels' depths err with it.", "The remaining notes are on the crystal's structure and ground state.", "Without spin–orbit coupling, a wide gap in r²SCAN of an oxide of Bi is typically within about 10% of the measured edge of absorption."], "on_the_method": {"known_error": "Only two deep acceptors' levels were checked, which were 0.06 and 0.13 eV deeper than measured."}}, "run_times": {"this_property": ["Our DFT code, r²SCAN single point (24 atoms, 36 k-points): 11 s on 4 vCPUs (AMD EPYC).", "Our DFT code, HSE06 single point with band energies (24 atoms, 3×3×3 k-mesh, bands at 4 k-points): 81 s on 16 vCPUs (Intel Xeon).", "Our DFT code, r²SCAN single point with band energies (24 atoms, 72 k-points, bands at 4 k-points): 9 s on 16 vCPUs (Intel Xeon).", "Our DFT code, r²SCAN DFPT Γ-point phonons, permittivity and Born charges with their ground state (24 atoms, 36 k-points, further k-points of its own for the field's response): 58 s on 16 vCPUs (AMD EPYC).", "pydefect, finite-size charge corrections, 22 runs: 2 to 6 s each on 4 vCPUs, summing to 62 s.", "Its runs, timed or not, include those on the perfect crystal, and the semilocal search for the defect's structures."]}}